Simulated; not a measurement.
{"material": "amorphous Sb₂₇Te₃₈Se₃₅", "family": "infrared chalcogenide glasses", "design": {"base": "Se", "second": "Sb", "second_percent": 27, "third": "Te", "third_percent": 38, "fourth": null, "fourth_percent": 0}, "nominal_atomic_percent": {"Sb": 27.0, "Se": 35.0, "Te": 38.0}, "method": "One cell of this glass, which learned potentials quenched from the melt and DFT then relaxed. One cell's values scatter about the glass's. The melts were cooled under a load, which was chosen to bring six trial glasses near their measured densities. So fast a quench leaves more disorder than a real glass has, and the composition may really crystallise or unmix. The cells were relaxed in r²SCAN+rVV10 at one k-point, without spin, first by VASP and then more tightly by our DFT code, which moved this cell's atoms by up to 0.06 Å. The density, the neighbours, the spectrum and HSE06's levels are our DFT code's, of the cells as it left them. The moduli, the formation energy and any dielectric constant are VASP's, of the cells as VASP had left them. A cell counts as relaxed if no force is over 0.15 eV/Å. A learned potential proposes how the ions follow a strain or a field, and directions in which it slides are pinned. That can leave one cell's modulus a fifth too high. The moduli are Voigt's averages, an upper bound. Neighbours are counted within 0.4 Å of the sum of their covalent radii but not across four-membered rings, and their means are over the atoms. The mean bond length averages each kind of bond's median. The formation energy is from the elements' crystals and molecules, whose runs had their own cutoff and k-meshes, with no correction. The electrons' responses are plain r²SCAN's. The spectrum is our DFT code's, of independent electrons on a 2×2×2 mesh, with the empty bands raised by HSE06's shift. Tauc's line is fitted where α is 100,000 to 400,000 per cm. The index is at 1550 nm, from that spectrum alone. The index leaves out the defects' absorption, below the Tauc gap or under 0.25 eV in r²SCAN. From that cut up to the foot of the range of Tauc's fit, or to 0.2 eV above the cut if that is higher, ε₂ is capped by a curve of Tauc's form, (1 − cut/E)², which is scaled to meet the spectrum there, so that ε₂ falls to zero with no step. That shape is a choice. The cut, and the share of ε₂ that the cap keeps, are the whole glass's. A nearly gapless cell's index can be a fifth from the others'. The gap between a cell's HSE06 levels is left out where its gap at Γ in r²SCAN+rVV10 is under 0.25 eV, as such a cell may have a lower state with spin.", "check_against_measurements": {"summary": "Against measurements on chalcogenide films and glasses, this method's mean error, and its root-mean-square error in a change, were: density 3% low and 4% (32 cases, and 1 with no value); Young's modulus 14% low and 20% (32 cases); index 7% high and 11% (18 cases); dielectric constant κ 4% high and 24% (8 cases, and 2 with no value); Tauc gap 22% low and 29% (27 cases). Over amorphous materials of all sorts, they were 1% high and 2% for 50 bond lengths, and 1% high and 13% for 53 coordination numbers. Between like materials the Tauc gap did no better than predicting no change. There were too few cases to judge dielectric constant κ. No formation energy or thermal conductivity was compared. The check didn't have the cap on the spectrum, or our DFT code's relaxation, spectra and levels, so the errors with those are untested.", "properties": {"density": {"bar": "met", "least_change_taken_as_resolved": "10%"}, "Young's modulus": {"bar": "missed, with an error in a change of 20%, against a bar of 13% and 44% for predicting no change", "least_change_taken_as_resolved": "22%"}, "refractive index": {"bar": "missed, with an error in a change of 11%, against a bar of 3.5% and 22% for predicting no change", "least_change_taken_as_resolved": "13%"}, "mean bond length": {"bar": "missed, with an error in a change of 2.7% among films, against a bar of 2% and 22% for predicting no change", "least_change_taken_as_resolved": "4%"}, "mean coordination number": {"bar": "missed, with an error in a change of 13% (15% among films), against a bar of 10% and 69% for predicting no change", "least_change_taken_as_resolved": "17%"}}, "failed": {"Tauc gap, between like materials": "an error in a change of 29%, against a bar of 9% and 24% for predicting no change"}}, "atoms_in_the_cell": {"Sb": 26, "Se": 34, "Te": 37}, "density_g_per_cm3": 5.647, "youngs_modulus_gpa": null, "mean_coordination": 2.474, "mean_bond_length_angstrom": 2.754, "formation_energy_ev_per_atom": -0.06, "refractive_index": 4.285, "tauc_gap_ev": 0.766, "bulk_modulus_gpa": null, "shear_modulus_gpa": null, "hse06_gap_between_levels_at_gamma_ev": null, "failures": ["It gave no response to a field. As VASP had left it, its gap in r²SCAN is under 0.25 eV, which is too narrow for a finite field."], "structure_from_the_learned_potential": {"cubic_cell_side_angstrom": 14.576, "positions_angstrom": {"Sb": [[13.819, 13.426, 7.219], [8.301, 14.33, 3.249], [4.391, 1.477, 2.831], [7.814, 10.614, 14.484], [11.527, 13.868, 0.649], [6.6, 5.383, 5.68], [8.936, 12.6, 9.422], [7.742, 3.62, 2.215], [9.148, 7.104, 2.231], [8.768, 9.097, 7.943], [5.627, 6.244, 10.092], [2.974, 13.845, 9.2], [13.849, 6.436, 11.841], [11.027, 4.178, 0.169], [9.978, 7.418, 12.942], [0.952, 9.28, 1.687], [2.722, 5.219, 1.524], [0.64, 10.245, 12.744], [11.817, 10.114, 2.794], [12.853, 13.622, 10.985], [7.979, 10.376, 4.343], [0.733, 8.975, 9.2], [8.592, 4.393, 8.886], [13.871, 4.221, 8.631], [0.119, 9.691, 5.549], [0.076, 12.947, 3.158]], "Se": [[3.261, 0.835, 11.287], [3.537, 4.373, 3.831], [5.943, 4.248, 8.451], [2.56, 9.778, 11.024], [9.041, 5.541, 6.476], [0.562, 0.308, 8.941], [6.745, 9.376, 1.897], [1.154, 6.991, 13.768], [9.184, 11.346, 6.576], [3.013, 7.691, 2.417], [1.017, 11.458, 7.359], [0.572, 12.518, 11.452], [12.142, 12.193, 8.833], [12.719, 11.401, 4.928], [5.558, 4.62, 12.182], [9.424, 11.952, 2.555], [13.171, 9.008, 11.481], [6.772, 8.853, 12.779], [10.144, 9.395, 0.106], [9.937, 8.487, 4.405], [6.812, 6.061, 3.031], [8.594, 5.604, 14.193], [1.833, 10.864, 3.611], [12.587, 0.847, 13.46], [2.722, 1.332, 0.733], [2.545, 8.645, 7.239], [8.137, 6.758, 10.145], [1.045, 6.381, 9.874], [5.497, 2.9, 0.934], [9.367, 10.148, 10.232], [13.592, 8.141, 3.106], [5.373, 12.273, 4.65], [12.102, 6.546, 14.333], [13.482, 11.555, 1.016]], "Te": [[5.875, 8.265, 5.542], [6.034, 12.397, 9.761], [3.045, 11.574, 0.279], [12.791, 1.072, 2.713], [6.41, 13.656, 6.519], [13.82, 2.792, 0.501], [10.726, 4.817, 3.045], [14.421, 3.128, 11.383], [12.663, 8.23, 7.476], [11.484, 5.567, 9.98], [1.205, 5.448, 4.971], [2.093, 14.247, 4.932], [11.28, 11.967, 12.674], [4.793, 12.33, 12.463], [9.087, 13.694, 12.051], [2.889, 6.065, 7.177], [1.32, 13.782, 0.56], [6.918, 1.051, 10.565], [7.088, 2.323, 4.61], [2.628, 3.242, 10.662], [1.966, 2.98, 7.572], [9.086, 1.037, 0.847], [14.532, 5.049, 2.182], [10.972, 14.439, 4.836], [5.972, 14.447, 13.826], [11.322, 3.315, 11.641], [4.915, 8.252, 0.029], [5.663, 13.439, 1.997], [8.446, 1.259, 8.274], [3.365, 6.924, 12.56], [5.934, 9.46, 8.041], [10.699, 2.387, 5.901], [7.833, 3.354, 11.978], [12.99, 5.868, 6.138], [0.702, 2.017, 5.146], [12.151, 1.897, 8.219], [4.373, 0.945, 7.316]]}}, "structure_relaxed_by_dft": {"cubic_cell_side_angstrom": 14.595, "positions_angstrom": {"Sb": [[13.724, 13.351, 7.271], [8.326, 14.33, 3.257], [4.36, 1.341, 2.774], [7.77, 10.732, 14.565], [11.749, 14.083, 0.876], [6.655, 5.281, 5.638], [9.012, 12.549, 9.496], [7.75, 3.657, 2.13], [9.39, 7.025, 2.251], [8.608, 9.086, 7.967], [5.562, 6.073, 9.794], [2.877, 13.762, 9.17], [13.928, 6.468, 12.006], [11.1, 4.261, 0.085], [10.037, 7.557, 12.969], [0.951, 9.3, 1.731], [3.21, 5.456, 1.515], [0.496, 10.212, 12.932], [11.679, 10.017, 3.06], [12.951, 13.621, 11.104], [7.567, 10.48, 4.442], [0.721, 8.915, 9.16], [8.778, 4.485, 8.775], [13.893, 4.196, 8.648], [14.523, 9.731, 5.537], [14.524, 13.18, 3.143]], "Se": [[3.131, 0.694, 11.313], [3.716, 4.416, 3.839], [6.148, 4.017, 8.274], [2.963, 9.771, 10.953], [9.117, 5.631, 6.407], [0.503, 0.25, 8.91], [6.619, 9.372, 1.889], [1.427, 6.939, 13.699], [8.961, 11.353, 6.56], [3.381, 7.829, 2.534], [0.906, 11.423, 7.432], [0.614, 12.428, 11.587], [12.085, 12.179, 9.001], [12.42, 11.314, 5.207], [5.587, 4.713, 12.066], [9.16, 11.883, 2.733], [13.049, 8.969, 11.663], [6.736, 9.074, 12.785], [10.067, 9.49, 0.144], [9.922, 8.519, 4.402], [6.974, 6.099, 2.999], [8.697, 5.596, 14.104], [1.578, 10.934, 3.708], [12.673, 0.897, 13.56], [2.424, 1.282, 0.976], [2.427, 8.645, 7.173], [8.05, 6.714, 10.039], [1.04, 6.337, 9.89], [5.462, 2.87, 0.966], [9.424, 10.073, 10.217], [13.452, 8.116, 3.264], [5.479, 12.161, 4.648], [12.095, 6.681, 14.425], [13.772, 11.085, 0.499]], "Te": [[5.725, 8.169, 5.689], [6.045, 12.365, 9.808], [3.164, 11.027, 0.328], [12.999, 1.459, 2.721], [6.522, 13.776, 6.518], [13.983, 2.902, 0.417], [10.813, 4.682, 3.018], [14.436, 3.105, 11.515], [12.677, 8.113, 7.744], [11.553, 5.668, 10.025], [1.471, 5.597, 4.816], [1.775, 14.282, 4.95], [11.324, 12.073, 12.849], [5.005, 12.227, 12.45], [9.182, 13.672, 12.097], [2.892, 6.022, 7.216], [1.278, 13.601, 0.643], [6.723, 1.034, 10.511], [7.21, 2.41, 4.597], [2.601, 3.14, 10.785], [1.985, 2.956, 7.595], [9.275, 0.853, 0.834], [0.364, 5.304, 1.838], [10.933, 14.539, 4.835], [5.553, 0.074, 13.729], [11.359, 3.39, 11.62], [4.812, 8.527, 0.021], [5.705, 13.527, 1.716], [8.492, 1.024, 8.372], [3.367, 7.575, 12.051], [5.77, 9.479, 8.129], [10.457, 2.449, 5.917], [7.705, 3.305, 11.906], [13.258, 5.883, 6.285], [0.892, 2.379, 5.068], [12.133, 1.939, 8.115], [4.297, 0.784, 7.243]]}}, "structure_as_vasp_had_left_it": {"cubic_cell_side_angstrom": 14.594, "positions_angstrom": {"Sb": [[13.717, 13.354, 7.258], [8.316, 14.339, 3.227], [4.346, 1.376, 2.77], [7.78, 10.746, 0.002], [11.736, 14.038, 0.843], [6.644, 5.286, 5.65], [9.033, 12.57, 9.464], [7.749, 3.665, 2.137], [9.375, 7.033, 2.237], [8.617, 9.092, 7.975], [5.561, 6.107, 9.795], [2.866, 13.735, 9.166], [13.914, 6.452, 12.02], [11.102, 4.25, 0.103], [10.033, 7.546, 12.969], [0.996, 9.296, 1.734], [3.179, 5.433, 1.506], [0.485, 10.199, 12.923], [11.7, 10.018, 3.04], [12.946, 13.629, 11.098], [7.606, 10.468, 4.429], [0.73, 8.911, 9.162], [8.771, 4.481, 8.79], [13.895, 4.186, 8.665], [14.544, 9.724, 5.531], [14.522, 13.182, 3.132]], "Se": [[3.13, 0.662, 11.317], [3.705, 4.402, 3.833], [6.14, 4.03, 8.286], [2.985, 9.758, 10.956], [9.115, 5.622, 6.412], [0.496, 0.249, 8.91], [6.619, 9.374, 1.905], [1.411, 6.951, 13.718], [8.978, 11.363, 6.558], [3.358, 7.806, 2.547], [0.901, 11.42, 7.443], [0.605, 12.409, 11.561], [12.066, 12.18, 8.989], [12.441, 11.32, 5.191], [5.589, 4.756, 12.073], [9.183, 11.897, 2.703], [13.03, 8.959, 11.665], [6.737, 9.078, 12.796], [10.073, 9.483, 0.15], [9.93, 8.532, 4.397], [6.959, 6.102, 3.003], [8.686, 5.593, 14.123], [1.607, 10.936, 3.713], [12.679, 0.886, 13.553], [2.419, 1.296, 0.958], [2.438, 8.638, 7.177], [8.055, 6.738, 10.04], [1.032, 6.327, 9.906], [5.463, 2.883, 0.949], [9.417, 10.098, 10.23], [13.463, 8.11, 3.269], [5.497, 12.149, 4.647], [12.087, 6.681, 14.443], [13.784, 11.1, 0.487]], "Te": [[5.755, 8.194, 5.671], [6.043, 12.384, 9.787], [3.184, 11.001, 0.315], [12.971, 1.422, 2.735], [6.52, 13.76, 6.512], [13.973, 2.893, 0.437], [10.796, 4.686, 3.036], [14.441, 3.092, 11.51], [12.691, 8.119, 7.739], [11.556, 5.66, 10.033], [1.439, 5.59, 4.834], [1.777, 14.287, 4.943], [11.302, 12.075, 12.841], [5.039, 12.228, 12.442], [9.19, 13.72, 12.063], [2.878, 5.995, 7.229], [1.284, 13.602, 0.629], [6.718, 1.044, 10.514], [7.193, 2.404, 4.603], [2.617, 3.114, 10.795], [1.994, 2.943, 7.597], [9.284, 0.875, 0.812], [0.33, 5.294, 1.858], [10.926, 14.528, 4.838], [5.571, 0.084, 13.729], [11.349, 3.379, 11.639], [4.825, 8.508, 0.005], [5.694, 13.53, 1.717], [8.499, 1.061, 8.369], [3.358, 7.558, 12.054], [5.773, 9.494, 8.123], [10.443, 2.441, 5.926], [7.699, 3.327, 11.903], [13.246, 5.874, 6.279], [0.876, 2.39, 5.067], [12.121, 1.928, 8.132], [4.291, 0.775, 7.246]]}}, "notes_on_the_results": {"why_null": "Values of hse06_gap_between_levels_at_gamma_ev that aren't known to be sound are left out. Values of youngs_modulus_gpa, bulk_modulus_gpa and shear_modulus_gpa that aren't known to be sound are left out."}, "run_times": ["melt and quench on a learned NEP in LAMMPS, and an anneal on PET-MAD-S 1.6, 6 runs (97 to 103 atoms): 1,283 to 1,475 s each on 4 vCPUs (AMD EPYC).", "r²SCAN+rVV10 relaxation in our DFT code, 6 runs (97 to 103 atoms): 69 to 425 s each on 8 vCPUs (AMD EPYC).", "r²SCAN optical spectrum and HSE06 levels in our DFT code, 6 runs (97 to 103 atoms): 115 to 325 s each on 16 vCPUs (AMD EPYC, Intel Xeon)."]}